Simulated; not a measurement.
{"formula": "Sr2PdZn3", "space_group": "Fmmm", "property": "plasma frequency and Fermi velocity", "method": {"name": "r²SCAN", "program": "The DFT code and BoltzTraP2 26.3.1", "known_error": "In our tests on 28 metals, its plasma frequencies missed the measured ones by 13% in the median and were mostly too high, most of all in the magnets Fe and FeSn, at 1.7 and 2.6 times the measured."}, "notes": ["BoltzTraP2 interpolated the bands from 2293 irreducible k-points. The sums over the Fermi surface are at 300 K, without spin–orbit coupling. The plasma frequency is Drude's, unscreened. All electrons are taken to have one mean free path λ, which isn't calculated. Correlations that make electrons heavier are left out."], "structure": {"cell": {"a": 8.545, "b": 8.915, "c": 15.425}, "sites": [["Sr", "8f", 0.25, 0.25, 0.25], ["Sr", "8g", 0.2448, 0, 0], ["Pd", "8i", 0, 0, 0.1664], ["Zn", "8i", 0, 0, 0.3315], ["Zn", "16m", 0, 0.248, 0.0838]], "relaxed_in": "r²SCAN", "starting_structure": "a calculated one from the Alexandria database"}, "values": {"plasma_frequency_eV": 4.57, "rms_fermi_velocity_1e5_m_per_s": 6.59, "resistivity_times_mean_free_path_1e-16_ohm_m2": 17.0, "lowest_plasma_frequency_eV": 3.49, "highest_plasma_frequency_eV": 5.12, "resistivity_times_mean_free_path_along_best_axis_1e-16_ohm_m2": 14.2, "resistivity_times_mean_free_path_along_worst_axis_1e-16_ohm_m2": 26.1}, "ground_state": {"method": "r²SCAN", "program": "dft", "energy_above_hull_meV_per_atom": 16, "magnetic_order": "none"}, "notes_on_the_results": {"notes": ["The plasma frequency is 5.12 eV along c, 4.93 along b and 3.49 along a, with a root mean square of 4.57. On their own k-mesh, these sums have 0.45 states per eV and atom at the Fermi level.", "The resistivity times λ is 14.2 × 10⁻¹⁶ Ω m² along c, 14.8 along b and 26.1 along a, with a harmonic mean of 17.0.", "The remaining notes are on the crystal's structure and ground state.", "Another structure of this formula, one from Alexandria in space group Pmm2, lies 6 meV per atom below the crystal."]}, "run_times": {"this_property": ["r²SCAN single point with band energies, 10 runs (12 atoms, 189 k-points): from 10 s (bands at 54 k-points) to 68 s (bands at 832 k-points) on 16 vCPUs, summing to 7.1 min.", "BoltzTraP2, band interpolation and Boltzmann transport, 5 runs (12 atoms): from 4 s (6 bands, 54 irreducible k-points) to 31 s (7 bands, 2,293 irreducible k-points) on 4 vCPUs, summing to 55 s.", "Together these used 1.9 vCPU-hours."]}}